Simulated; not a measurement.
{"formula": "HfZrTiPd4As4", "space_group": "Pm", "property": "lattice thermal conductivity", "of": {"temperature_K": 300}, "method": {"name": "the phonons' Boltzmann equation with three-phonon, four-phonon and isotope scattering but none by electrons, and wave-like tunnelling between branches, on forces from r²SCAN", "program": "The DFT code, phono3py 4.13 and FourPhonon 1.3, with our own scripts for the force constants", "known_error": "In our test on six metals, against the lattice's part in published calculations that have the electrons' scattering, three came within 15% and three were about 2 to 4 times too high, and four carbides and nitrides that we checked for their high values were 4 to 9 times too high."}, "notes": ["Hf and Zr are ordered here on sites with like surroundings, over which a real sample may mix them at random. The conductivity is the ordered model's. Scattering by disorder is left out, so the disordered alloy's may be several times lower, above all where it mixes unlike masses.", "The conductivity is a mean over directions, for the perfect lattice as it is at 0 K, whether or not that survives to this temperature.", "The force constants were fitted to the forces in 142 randomly displaced supercells, without the long-range forces of Born charges, which need a gap.", "In r²SCAN the crystal has no gap, or one of under 0.1 eV. Heat that electrons carry, which is most of a good metal's, is left out, and so is their scattering of phonons. In our test, InAs, InSb and black phosphorus, whose calculated gaps are under 0.1 eV, came within 13% of their measured conductivities. Cu, TiC and θ-TaN came within 15% of the lattice's part in published calculations that have that scattering, but W was 4 times as high. Al was about 2 to 3.5 times as high as published even without it. TiN, HfN, TaC and NbC, which were checked for their high values, were 4 to 9 times as high as published lattice parts.", "The strongest bonds set the cubic forces' share, which says little of a loosely held atom.", "The carriers' medians are weighted by the heat that each mode carries, and that of the free path needn't be the product of the other two. These medians follow whichever modes still carry the heat, so more scattering can raise them.", "Branches are counted from the lowest at each wavevector.", "The phonons' mesh has 819 wavevectors, and a listed mode's share of the heat is that of all its equivalent wavevectors together. The modes nearest Γ also stand for the longer waves that the mesh misses, so their shares, and those of the lowest frequencies, depend on the mesh.", "Tunnelling between branches is in the conductivity, and is left out of the shares of the heat and of the medians.", "An element's sites are numbered in the order in which the structure lists them.", "The heat capacity and the diffusivity too are the vibrations' alone.", "The supercells' electrons are smeared by 0.2 eV, which weakens any anomaly that comes from the Fermi surface.", "Wavevectors q are in the reciprocal axes of the conventional cell.", "The values leave out spin–orbit coupling."], "values": {"conductivity_W_per_m_K": 2.8, "conductivity_by_axis_W_per_m_K": {"a": 2.4, "b": 3.1, "c": 3.1}, "principal_conductivities_W_per_m_K": [2.3, 3.1, 3.1], "isotopically_pure_conductivity_W_per_m_K": 2.9, "conductivity_in_100_nm_grains_W_per_m_K": 1.8, "conductivity_by_axis_within_one_100_nm_grain_W_per_m_K": {"a": 1.5, "b": 2.0, "c": 1.8}, "frequency_below_which_heat_is_carried_in_100_nm_grains_cm-1": {"50%": 49, "90%": 92}, "percent_of_heat_by_the_lowest_three_branches_in_100_nm_grains": 80, "lattice_thermal_diffusivity_mm2_per_s": 1.3, "isochoric_heat_capacity_MJ_per_m3_K": 2.24, "heat_carriers": {"median_free_path_nm": 51, "median_speed_km_per_s": 2.3, "median_lifetime_ps": 18, "percent_of_heat_capacity_that_carries_half_the_heat": 0.42}, "frequency_below_which_heat_is_carried_cm-1": {"50%": 41, "90%": 75}, "percent_of_heat_by_frequency_cm-1": {"0 to 20": 10, "20 to 40": 37, "40 to 60": 31, "60 to 80": 14, "80 to 100": 3, "100 to 120": 1, "over 120": 4}, "percent_of_heat_by_branch": {"1": 29, "2": 24, "3": 33, "4": 4, "5": 2, "6": 1, "7 to 33": 6}, "modes_that_carry_the_most_heat": [{"branch": 3, "at": "q = (0, 1/13, 0)", "equivalent_wavevectors": 2, "frequency_cm-1": 31, "speed_km_per_s": 4.5, "lifetime_ps": 55, "percent_of_heat": 4.3}, {"branch": 3, "at": "q = (0, 0, 1/7)", "equivalent_wavevectors": 2, "frequency_cm-1": 32, "speed_km_per_s": 5.0, "lifetime_ps": 43, "percent_of_heat": 3.8}, {"branch": 3, "at": "q = (1/9, 0, 0)", "equivalent_wavevectors": 2, "frequency_cm-1": 26, "speed_km_per_s": 4.4, "lifetime_ps": 54, "percent_of_heat": 3.3}, {"branch": 3, "at": "q = (0, 1/13, 1/7)", "equivalent_wavevectors": 4, "frequency_cm-1": 44, "speed_km_per_s": 4.6, "lifetime_ps": 24, "percent_of_heat": 3.2}, {"branch": 3, "at": "q = (1/9, 1/13, 0)", "equivalent_wavevectors": 4, "frequency_cm-1": 42, "speed_km_per_s": 4.3, "lifetime_ps": 18, "percent_of_heat": 2.0}, {"branch": 3, "at": "q = (1/9, 0, 1/7)", "equivalent_wavevectors": 2, "frequency_cm-1": 41, "speed_km_per_s": 4.7, "lifetime_ps": 31, "percent_of_heat": 2.0}, {"branch": 3, "at": "q = (1/9, 0, −1/7)", "equivalent_wavevectors": 2, "frequency_cm-1": 38, "speed_km_per_s": 4.5, "lifetime_ps": 31, "percent_of_heat": 1.9}, {"branch": 2, "at": "q = (0, 0, 1/7)", "equivalent_wavevectors": 2, "frequency_cm-1": 16, "speed_km_per_s": 2.5, "lifetime_ps": 81, "percent_of_heat": 1.8}], "heat_capacity_weighted_anharmonic_linewidth_percent_of_frequency": 1.8, "cubic_forces_at_classical_thermal_displacements_percent_of_harmonic": 19, "four_phonon_percent_of_heat_carrying_phonons_scattering": 5, "tunnelling_percent_of_conductivity": 4}, "structure": {"cell": {"a": 6.504, "b": 3.872, "c": 7.668, "beta": 90.74}, "sites": [["Hf", "1a", 0, 0, 0], ["Zr", "1b", 0.0848, 0.5, 0.3807], ["Ti", "1b", 0.5811, 0.5, 0.5091], ["Pd", "1a", 0.3968, 0, 0.253], ["Pd", "1a", 0.9048, 0, 0.6326], ["Pd", "1b", 0.1773, 0.5, 0.7536], ["Pd", "1b", 0.6891, 0.5, 0.1215], ["As", "1a", 0.3235, 0, 0.5755], ["As", "1a", 0.7895, 0, 0.3206], ["As", "1b", 0.2882, 0.5, 0.0647], ["As", "1b", 0.7578, 0.5, 0.8056]], "relaxed_in": "r²SCAN", "starting_structure": "a calculated one from the Open Quantum Materials Database"}, "ground_state": {"method": "r²SCAN", "program": "dft", "energy_above_hull_meV_per_atom": 6, "magnetic_order": "none"}, "notes_on_the_results": {"notes": ["The direction of the lowest principal value lies 15° from a.", "The conductivity would be 5% higher without four-phonon scattering, and unchanged in the relaxation-time approximation.", "Our own correction for the longest sound waves, which phono3py's mesh samples poorly, gives 16% of the conductivity.", "The grains' walls are taken to scatter every phonon. The conductivity in grains includes 0.13 W/(m K) of tunnelling, which was calculated again with the walls' scattering added to the modes' widths. The values by axis within one grain include tunnelling.", "Tunnelling isn't calculated again for the mean values without four-phonon scattering and with one isotope of each element, but is held at 0.12 W/(m K).", "By the fitted force constants, the lowest optical mode at Γ is 74 cm⁻¹, moving the atoms mostly along b, with 77% of its kinetic energy on Pd (22% on Pd4 and 21% on Pd2) and 22% on As; and the lowest mode of the waves that double the cell, at q = (0, 0, 1/2), is 47 cm⁻¹, moving the atoms mostly along b, with 51% of its kinetic energy on Pd (20% on Pd4 and 16% on Pd1), 28% on As (12% on As2) and 11% on Zr. A mode can be low because its atoms are heavy, so these shares needn't show which atom is held most loosely.", "A separate calculation of its harmonic spectrum, by frozen waves, found no imaginary mode at its own wavevectors."]}, "run_times": {"this_property": ["Drawing of randomly displaced supercells: 2 s on 4 vCPUs (AMD EPYC).", "r²SCAN single point, 146 runs: from 13 s (33 atoms, 36 k-points) to 3.8 min (55 atoms, 4×4×4 k-mesh) on 16 vCPUs, summing to 1.8 h.", "phono3py and FourPhonon, phonon Boltzmann transport with three-phonon scattering and randomly sampled four-phonon processes, after a fit of force constants to given forces (11 atoms, 819 three-phonon q-points): 4.9 min on 16 vCPUs (AMD EPYC).", "Together these used 29 vCPU-hours."]}}